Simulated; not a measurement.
{"material": "amorphous B₂Ge₂O₇ on 4H-SiC", "family": "amorphous insulators on GaN and silicon carbide", "design": {"channel": "4H-SiC", "host": "Ge", "guest": "B", "share": 0.5, "nitrogen": 0}, "what": "one periodic stack of amorphous B₂Ge₂O₇ and 4H-SiC(0001), with two interfaces", "formula": "B20C120Ge20H24O82Si120", "method": "Quenched from the melt with the learned potential PET-MAD, and partly relaxed in r²SCAN with the channel's inner planes held. The barriers use this stack's line-up, HSE06 edges for the channel, and dielectric-dependent PBE0 edges for the vibrating glass. The channel is two mirrored halves, whose backs are capped with hydrogen and face each other across a gap.", "check_against_measurements": {"summary": "Barriers for holes were compared with 18 photoemission values from three groups, mostly of simple oxides on GaN. A change of insulator within one group's values was 0.63 eV off, against 1.03 eV for predicting no change, but among the metal oxides alone it was hardly better than predicting no change. Barriers for electrons failed the same check (1.6 eV off, no better than no change), and oxynitrides, the interface's own dipole and the other properties are unchecked.", "properties": {"barrier for holes": {"bar": "missed, with an error in a change of 0.63 eV, where 0.5 was allowed and predicting no change gives 1.03", "least_change_taken_as_resolved": "0.65 eV"}}, "failed": {"barrier for electrons": "an error in a change of 1.63 eV, against a bar of 0.50 and 1.60 for predicting no change"}}, "known_limit": "Against 12 measured cases on GaN and SiC, ten of this method's conduction edges were within about 0.8 eV, as often high as low. MgO's was about 3 eV too low, and that of an oxide of Al and Ti 1.5 eV too high. So a change in the barrier for electrons between insulators was no better than predicting none.", "caveats": ["By our own rule, a cell is partly crystallised if its cations' strongest Bragg peak is over half a perfect crystal's. Glassy ones have 0.15 to 0.4 of it, and some lie between.", "The hybrid's gaps of these glasses can miss those of real films by about 2 eV either way. Silica's is 9.9 eV against a measured 8.9 (Afanas'ev and Stesmans, 2000), and MgO's barriers on GaN are 2.3 eV for holes and 0.1 for electrons, against a measured 1.2 and 2.8 (Supardan and colleagues, 2019)."], "quench_ps": 13.8, "partly_crystallised": false, "strongest_bragg_peak_of_the_cations": 0.17, "barriers_ev": {"electrons": 1.692, "holes": 3.472}, "r2scan_gap_at_one_k_point_ev": 0.001, "largest_force_left_ev_angstrom": 0.127, "structure_from_learned_potential": {"lattice_angstrom": [[9.228, 5.328, 0.0], [-9.228, 5.328, 0.0], [0.0, 0.0, 46.572]], "sites_fractional": [["Si", 0.0039, 0.5056, 0.5906], ["Si", 0.165, 0.8345, 0.5863], ["Si", 0.9968, 0.9958, 0.5873], ["Si", 0.1722, 0.3348, 0.5898], ["Si", 0.3342, 0.674, 0.5894], ["Si", 0.3281, 0.1633, 0.5868], ["Si", 0.5037, 0.5045, 0.5868], ["Si", 0.6675, 0.8408, 0.5877], ["Si", 0.4923, 0.9965, 0.5902], ["Si", 0.6604, 0.3383, 0.5904], ["Si", 0.8371, 0.6746, 0.5881], ["Si", 0.8304, 0.1633, 0.5897], ["C", 0.166, 0.6669, 0.5741], ["C", 0.3327, 0.001, 0.5736], ["C", 0.1627, 0.166, 0.5746], ["C", 0.3347, 0.5045, 0.5757], ["C", 0.5004, 0.8366, 0.5744], ["C", 0.4967, 0.3335, 0.574], ["C", 0.6689, 0.6729, 0.5747], ["C", 0.8341, 0.0028, 0.5738], ["C", 0.6638, 0.1694, 0.5776], ["C", 0.8328, 0.5021, 0.5769], ["C", 0.0002, 0.8346, 0.5729], ["C", 0.0007, 0.3341, 0.5776], ["Si", 0.1664, 0.6662, 0.5344], ["Si", 0.3337, 0.0001, 0.534], ["Si", 0.1656, 0.1665, 0.5343], ["Si", 0.3333, 0.501, 0.5349], ["Si", 0.4998, 0.8339, 0.5346], ["Si", 0.4996, 0.333, 0.5341], ["Si", 0.6671, 0.6682, 0.5343], ["Si", 0.8334, 0.0006, 0.5341], ["Si", 0.6656, 0.167, 0.5357], ["Si", 0.8334, 0.5002, 0.5354], ["Si", 1.0, 0.8334, 0.5335], ["Si", 0.0002, 0.3334, 0.5357], ["C", 0.1667, 0.5, 0.521], ["C", 0.3333, 0.8333, 0.521], ["C", 0.1667, 1.0, 0.521], ["C", 0.3333, 0.3333, 0.521], ["C", 0.5, 0.6667, 0.521], ["C", 0.5, 0.1667, 0.521], ["C", 0.6667, 0.5, 0.521], ["C", 0.8333, 0.8333, 0.521], ["C", 0.6667, 1.0, 0.521], ["C", 0.8333, 0.3333, 0.521], ["C", 0.0, 0.6667, 0.521], ["C", 0.0, 0.1667, 0.521], ["Si", 0.1667, 0.5, 0.4803], ["Si", 0.3333, 0.8333, 0.4803], ["Si", 0.1667, 1.0, 0.4803], ["Si", 0.3333, 0.3333, 0.4803], ["Si", 0.5, 0.6667, 0.4803], ["Si", 0.5, 0.1667, 0.4803], ["Si", 0.6667, 0.5, 0.4803], ["Si", 0.8333, 0.8333, 0.4803], ["Si", 0.6667, 1.0, 0.4803], ["Si", 0.8333, 0.3333, 0.4803], ["Si", 0.0, 0.6667, 0.4803], ["Si", 0.0, 0.1667, 0.4803], ["C", 0.1667, 0.6667, 0.4668], ["C", 0.3333, 0.0, 0.4668], ["C", 0.1667, 0.1667, 0.4668], ["C", 0.3333, 0.5, 0.4668], ["C", 0.5, 0.8333, 0.4668], ["C", 0.5, 0.3333, 0.4668], ["C", 0.6667, 0.6667, 0.4668], ["C", 0.8333, 0.0, 0.4668], ["C", 0.6667, 0.1667, 0.4668], ["C", 0.8333, 0.5, 0.4668], ["C", 0.0, 0.8333, 0.4668], ["C", 0.0, 0.3333, 0.4668], ["Si", 0.1667, 0.6667, 0.4262], ["Si", 0.3333, 0.0, 0.4262], ["Si", 0.1667, 0.1667, 0.4262], ["Si", 0.3333, 0.5, 0.4262], ["Si", 0.5, 0.8333, 0.4262], ["Si", 0.5, 0.3333, 0.4262], ["Si", 0.6667, 0.6667, 0.4262], ["Si", 0.8333, 0.0, 0.4262], ["Si", 0.6667, 0.1667, 0.4262], ["Si", 0.8333, 0.5, 0.4262], ["Si", 0.0, 0.8333, 0.4262], ["Si", 0.0, 0.3333, 0.4262], ["C", 1.0, 0.5, 0.4128], ["C", 0.1667, 0.8333, 0.4128], ["C", 0.0, 0.0, 0.4128], ["C", 0.1667, 0.3333, 0.4128], ["C", 0.3333, 0.6667, 0.4128], ["C", 0.3333, 0.1667, 0.4128], ["C", 0.5, 0.5, 0.4128], ["C", 0.6667, 0.8333, 0.4128], ["C", 0.5, 1.0, 0.4128], ["C", 0.6667, 0.3333, 0.4128], ["C", 0.8333, 0.6667, 0.4128], ["C", 0.8333, 0.1667, 0.4128], ["Si", 1.0, 0.5, 0.3722], ["Si", 0.1667, 0.8333, 0.3722], ["Si", 0.0, 0.0, 0.3722], ["Si", 0.1667, 0.3333, 0.3722], ["Si", 0.3333, 0.6667, 0.3722], ["Si", 0.3333, 0.1667, 0.3722], ["Si", 0.5, 0.5, 0.3722], ["Si", 0.6667, 0.8333, 0.3722], ["Si", 0.5, 1.0, 0.3722], ["Si", 0.6667, 0.3333, 0.3722], ["Si", 0.8333, 0.6667, 0.3722], ["Si", 0.8333, 0.1667, 0.3722], ["C", 0.1667, 0.6667, 0.3586], ["C", 0.3333, 0.0, 0.3586], ["C", 0.1667, 0.1667, 0.3586], ["C", 0.3333, 0.5, 0.3586], ["C", 0.5, 0.8333, 0.3586], ["C", 0.5, 0.3333, 0.3586], ["C", 0.6667, 0.6667, 0.3586], ["C", 0.8333, 0.0, 0.3586], ["C", 0.6667, 0.1667, 0.3586], ["C", 0.8333, 0.5, 0.3586], ["C", 0.0, 0.8333, 0.3586], ["C", 0.0, 0.3333, 0.3586], ["H", 0.1667, 0.6667, 0.3357], ["H", 0.3333, 0.0, 0.3357], ["H", 0.1667, 0.1667, 0.3357], ["H", 0.3333, 0.5, 0.3357], ["H", 0.5, 0.8333, 0.3357], ["H", 0.5, 0.3333, 0.3357], ["H", 0.6667, 0.6667, 0.3357], ["H", 0.8333, 0.0, 0.3357], ["H", 0.6667, 0.1667, 0.3357], ["H", 0.8333, 0.5, 0.3357], ["H", 0.0, 0.8333, 0.3357], ["H", 0.0, 0.3333, 0.3357], ["Si", 0.0012, 0.5022, 0.9999], ["Si", 0.1686, 0.8352, 0.0008], ["Si", 0.0005, 0.0034, 0.9998], ["Si", 0.1669, 0.3295, 0.9979], ["Si", 0.3328, 0.6676, 0.0008], ["Si", 0.3377, 0.1709, 0.9996], ["Si", 0.5012, 0.5026, 0.0011], ["Si", 0.6633, 0.8317, 0.0022], ["Si", 0.5063, 0.9978, 0.9977], ["Si", 0.6638, 0.3354, 0.9986], ["Si", 0.8334, 0.6736, 0.999], ["Si", 0.8322, 0.1626, 0.9995], ["C", 0.1661, 0.6672, 0.0147], ["C", 0.3385, 0.0028, 0.012], ["C", 0.1687, 0.1671, 0.0134], ["C", 0.3309, 0.4985, 0.0129], ["C", 0.4976, 0.8325, 0.0148], ["C", 0.5008, 0.3354, 0.0145], ["C", 0.6668, 0.6672, 0.0146], ["C", 0.8332, 0.9992, 0.0146], ["C", 0.6678, 0.1693, 0.0124], ["C", 0.8328, 0.5027, 0.012], ["C", 0.0016, 0.8369, 0.0133], ["C", 0.0003, 0.3325, 0.012], ["Si", 0.1665, 0.6667, 0.0544], ["Si", 0.3349, 0.0008, 0.0532], ["Si", 0.1671, 0.1669, 0.0537], ["Si", 0.3324, 0.4993, 0.0536], ["Si", 0.4992, 0.8335, 0.0544], ["Si", 0.5002, 0.3334, 0.0542], ["Si", 0.6668, 0.6666, 0.0544], ["Si", 0.8335, 0.0001, 0.0543], ["Si", 0.6666, 0.1671, 0.0532], ["Si", 0.833, 0.5004, 0.0532], ["Si", 0.0001, 0.834, 0.0538], ["Si", 0.0002, 0.333, 0.0532], ["C", 0.1667, 0.5, 0.0675], ["C", 0.3333, 0.8333, 0.0675], ["C", 0.1667, 1.0, 0.0675], ["C", 0.3333, 0.3333, 0.0675], ["C", 0.5, 0.6667, 0.0675], ["C", 0.5, 0.1667, 0.0675], ["C", 0.6667, 0.5, 0.0675], ["C", 0.8333, 0.8333, 0.0675], ["C", 0.6667, 1.0, 0.0675], ["C", 0.8333, 0.3333, 0.0675], ["C", 0.0, 0.6667, 0.0675], ["C", 0.0, 0.1667, 0.0675], ["Si", 0.1667, 0.5, 0.1081], ["Si", 0.3333, 0.8333, 0.1081], ["Si", 0.1667, 1.0, 0.1081], ["Si", 0.3333, 0.3333, 0.1081], ["Si", 0.5, 0.6667, 0.1081], ["Si", 0.5, 0.1667, 0.1081], ["Si", 0.6667, 0.5, 0.1081], ["Si", 0.8333, 0.8333, 0.1081], ["Si", 0.6667, 1.0, 0.1081], ["Si", 0.8333, 0.3333, 0.1081], ["Si", 0.0, 0.6667, 0.1081], ["Si", 0.0, 0.1667, 0.1081], ["C", 0.1667, 0.6667, 0.1217], ["C", 0.3333, 0.0, 0.1217], ["C", 0.1667, 0.1667, 0.1217], ["C", 0.3333, 0.5, 0.1217], ["C", 0.5, 0.8333, 0.1217], ["C", 0.5, 0.3333, 0.1217], ["C", 0.6667, 0.6667, 0.1217], ["C", 0.8333, 0.0, 0.1217], ["C", 0.6667, 0.1667, 0.1217], ["C", 0.8333, 0.5, 0.1217], ["C", 0.0, 0.8333, 0.1217], ["C", 0.0, 0.3333, 0.1217], ["Si", 0.1667, 0.6667, 0.1622], ["Si", 0.3333, 0.0, 0.1622], ["Si", 0.1667, 0.1667, 0.1622], ["Si", 0.3333, 0.5, 0.1622], ["Si", 0.5, 0.8333, 0.1622], ["Si", 0.5, 0.3333, 0.1622], ["Si", 0.6667, 0.6667, 0.1622], ["Si", 0.8333, 0.0, 0.1622], ["Si", 0.6667, 0.1667, 0.1622], ["Si", 0.8333, 0.5, 0.1622], ["Si", 0.0, 0.8333, 0.1622], ["Si", 0.0, 0.3333, 0.1622], ["C", 1.0, 0.5, 0.1756], ["C", 0.1667, 0.8333, 0.1756], ["C", 0.0, 0.0, 0.1756], ["C", 0.1667, 0.3333, 0.1756], ["C", 0.3333, 0.6667, 0.1756], ["C", 0.3333, 0.1667, 0.1756], ["C", 0.5, 0.5, 0.1756], ["C", 0.6667, 0.8333, 0.1756], ["C", 0.5, 1.0, 0.1756], ["C", 0.6667, 0.3333, 0.1756], ["C", 0.8333, 0.6667, 0.1756], ["C", 0.8333, 0.1667, 0.1756], ["Si", 1.0, 0.5, 0.2163], ["Si", 0.1667, 0.8333, 0.2163], ["Si", 0.0, 0.0, 0.2163], ["Si", 0.1667, 0.3333, 0.2163], ["Si", 0.3333, 0.6667, 0.2163], ["Si", 0.3333, 0.1667, 0.2163], ["Si", 0.5, 0.5, 0.2163], ["Si", 0.6667, 0.8333, 0.2163], ["Si", 0.5, 1.0, 0.2163], ["Si", 0.6667, 0.3333, 0.2163], ["Si", 0.8333, 0.6667, 0.2163], ["Si", 0.8333, 0.1667, 0.2163], ["C", 0.1667, 0.6667, 0.2298], ["C", 0.3333, 0.0, 0.2298], ["C", 0.1667, 0.1667, 0.2298], ["C", 0.3333, 0.5, 0.2298], ["C", 0.5, 0.8333, 0.2298], ["C", 0.5, 0.3333, 0.2298], ["C", 0.6667, 0.6667, 0.2298], ["C", 0.8333, 0.0, 0.2298], ["C", 0.6667, 0.1667, 0.2298], ["C", 0.8333, 0.5, 0.2298], ["C", 0.0, 0.8333, 0.2298], ["C", 0.0, 0.3333, 0.2298], ["H", 0.1667, 0.6667, 0.2528], ["H", 0.3333, 0.0, 0.2528], ["H", 0.1667, 0.1667, 0.2528], ["H", 0.3333, 0.5, 0.2528], ["H", 0.5, 0.8333, 0.2528], ["H", 0.5, 0.3333, 0.2528], ["H", 0.6667, 0.6667, 0.2528], ["H", 0.8333, 0.0, 0.2528], ["H", 0.6667, 0.1667, 0.2528], ["H", 0.8333, 0.5, 0.2528], ["H", 0.0, 0.8333, 0.2528], ["H", 0.0, 0.3333, 0.2528], ["O", 0.9706, 0.062, 0.8343], ["O", 0.3092, 0.9645, 0.6678], ["O", 0.6652, 0.3321, 0.7375], ["Ge", 0.2661, 0.1545, 0.7922], ["B", 0.4777, 0.4797, 0.8943], ["Ge", 0.4963, 0.3518, 0.9487], ["O", 0.7674, 0.9593, 0.7556], ["O", 0.3926, 0.123, 0.7083], ["Ge", 0.6443, 0.7916, 0.7359], ["O", 0.013, 0.5142, 0.6251], ["O", 0.2923, 0.3489, 0.7225], ["O", 0.9446, 0.8495, 0.855], ["B", 0.4042, 0.4735, 0.7178], ["B", 0.7958, 0.3842, 0.7238], ["O", 0.0116, 0.4492, 0.7843], ["O", 0.3193, 0.6661, 0.9657], ["O", 0.814, 0.3206, 0.7], ["Ge", 0.494, 0.1762, 0.7405], ["O", 0.0173, 0.2964, 0.8194], ["O", 0.3521, 0.1915, 0.9645], ["O", 0.2291, 0.9901, 0.8082], ["O", 0.5668, 0.068, 0.8353], ["O", 0.5228, 0.5018, 0.6214], ["O", 0.6508, 0.8252, 0.9679], ["B", 0.9501, 0.3437, 0.6927], ["O", 0.7766, 0.9904, 0.6664], ["O", 0.5313, 0.4858, 0.8673], ["B", 0.4768, 0.9168, 0.7307], ["B", 0.8437, 0.523, 0.903], ["B", 0.628, 0.4532, 0.8552], ["O", 0.6348, 0.3549, 0.6253], ["O", 0.6005, 0.8864, 0.7936], ["O", 0.9319, 0.5792, 0.8792], ["Ge", 0.1702, 0.6725, 0.9512], ["O", 0.1652, 0.3106, 0.9629], ["O", 0.8356, 0.8386, 0.8095], ["B", 0.071, 0.5418, 0.6529], ["Ge", 0.2922, 0.8283, 0.6425], ["B", 0.9431, 0.3614, 0.8068], ["O", 0.8127, 0.3395, 0.816], ["O", 0.6451, 0.3407, 0.9635], ["O", 0.8498, 0.7038, 0.6226], ["Ge", 0.9149, 0.6726, 0.85], ["Ge", 0.8354, 0.7647, 0.9304], ["B", 0.2535, 0.8059, 0.898], ["O", 0.8415, 0.5956, 0.784], ["O", 0.6151, 0.3207, 0.8597], ["O", 0.7778, 0.8889, 0.9222], ["O", 0.1638, 0.0967, 0.9168], ["O", 0.7524, 0.837, 0.7057], ["O", 0.3367, 0.7936, 0.8162], ["O", 0.9794, 0.9676, 0.6222], ["O", 0.3425, 0.7925, 0.8788], ["Ge", 0.124, 0.2153, 0.7069], ["Ge", 0.0699, 0.1584, 0.939], ["O", 0.5471, 0.7833, 0.8499], ["O", 0.8306, 0.0987, 0.7977], ["Ge", 0.3936, 0.6588, 0.8701], ["O", 0.4115, 0.22, 0.7677], ["O", 0.4681, 0.3739, 0.9132], ["O", 0.6828, 0.8674, 0.6226], ["O", 0.312, 0.1508, 0.6215], ["Ge", 0.688, 0.9777, 0.9457], ["Ge", 0.7069, 0.2375, 0.8453], ["O", 0.8152, 0.1307, 0.6244], ["B", 0.7321, 0.9793, 0.7824], ["Ge", 0.2711, 0.4475, 0.8128], ["Ge", 0.8244, 0.7466, 0.7778], ["B", 0.9034, 0.8349, 0.6366], ["O", 0.7365, 0.5589, 0.8388], ["O", 0.531, 0.9879, 0.9637], ["O", 0.1436, 0.7379, 0.7699], ["O", 0.5124, 0.5924, 0.7137], ["O", 0.013, 0.8359, 0.9183], ["O", 0.2749, 0.5091, 0.8498], ["Ge", 0.8386, 0.2398, 0.906], ["Ge", 0.1943, 0.8132, 0.8047], ["O", 0.6589, 0.674, 0.7604], ["O", 0.1717, 0.8258, 0.9659], ["O", 0.8721, 0.8297, 0.6648], ["O", 0.1651, 0.6726, 0.6638], ["O", 0.1529, 0.1742, 0.6726], ["O", 0.108, 0.1147, 0.7726], ["B", 0.7579, 0.9974, 0.6377], ["O", 0.1976, 0.3345, 0.6246], ["O", 0.9188, 0.5085, 0.733], ["O", 0.0163, 0.5181, 0.9648], ["O", 0.8296, 0.1379, 0.9649], ["O", 0.504, 0.0223, 0.7508], ["O", 0.827, 0.3969, 0.915], ["O", 0.174, 0.6829, 0.9148], ["O", 0.5038, 0.5014, 0.9662], ["B", 0.9168, 0.9153, 0.8327], ["O", 0.025, 0.4205, 0.6698], ["O", 0.0037, 0.2776, 0.7104], ["O", 0.832, 0.6938, 0.965], ["O", 0.7677, 0.5895, 0.9132], ["O", 0.8309, 0.2307, 0.8684], ["B", 0.3806, 0.0056, 0.6927], ["O", 0.9953, 0.2325, 0.9154], ["Ge", 0.5189, 0.8921, 0.8255], ["B", 0.5467, 0.404, 0.6364], ["B", 0.7986, 0.8853, 0.6792], ["O", 0.0573, 0.0506, 0.7234], ["O", 0.3324, 0.6932, 0.6235], ["B", 0.9402, 0.1459, 0.817], ["O", 0.1594, 0.8355, 0.6205], ["O", 0.2959, 0.285, 0.8174], ["O", 0.6829, 0.0781, 0.9159], ["O", 0.4407, 0.9263, 0.7031], ["O", 0.9723, 0.865, 0.7567], ["O", 0.4647, 0.974, 0.6243], ["O", 0.0007, 0.0129, 0.9648], ["B", 0.0416, 0.0108, 0.7517], ["B", 0.1398, 0.9574, 0.9124], ["O", 0.0515, 0.6912, 0.8269], ["Ge", 0.9764, 0.5754, 0.7675], ["Ge", 0.2787, 0.2555, 0.646], ["O", 0.4322, 0.5777, 0.9001], ["O", 0.485, 0.7976, 0.7376], ["O", 0.246, 0.9315, 0.9004], ["O", 0.4583, 0.3488, 0.6601]]}, "structure_after_r2scan": {"lattice_angstrom": [[9.228, 5.328, 0.0], [-9.228, 5.328, 0.0], [0.0, 0.0, 46.572]], "sites_fractional": [["Si", 0.0037, 0.5038, 0.5907], ["Si", 0.1655, 0.8338, 0.5868], ["Si", 0.997, 0.995, 0.5874], ["Si", 0.1722, 0.3338, 0.5899], ["Si", 0.3347, 0.6726, 0.5893], ["Si", 0.3286, 0.1622, 0.5869], ["Si", 0.5039, 0.5039, 0.587], ["Si", 0.667, 0.8395, 0.5875], ["Si", 0.4928, 0.9959, 0.5901], ["Si", 0.6609, 0.3376, 0.5906], ["Si", 0.837, 0.6733, 0.5881], ["Si", 0.8302, 0.1623, 0.5898], ["C", 0.1655, 0.6654, 0.5744], ["C", 0.3322, 0.9995, 0.5737], ["C", 0.1625, 0.1648, 0.5747], ["C", 0.3344, 0.503, 0.5758], ["C", 0.4999, 0.8349, 0.5743], ["C", 0.4964, 0.3323, 0.5742], ["C", 0.6684, 0.6714, 0.5747], ["C", 0.834, 0.0016, 0.5738], ["C", 0.6636, 0.1684, 0.5777], ["C", 0.8328, 0.5008, 0.5771], ["C", 0.0004, 0.8334, 0.5731], ["C", 0.0003, 0.3325, 0.5777], ["Si", 0.1666, 0.6664, 0.5346], ["Si", 0.3339, 0.0001, 0.5341], ["Si", 0.1657, 0.1664, 0.5344], ["Si", 0.3336, 0.5011, 0.5349], ["Si", 0.5001, 0.834, 0.5345], ["Si", 0.4998, 0.333, 0.5343], ["Si", 0.6674, 0.6682, 0.5344], ["Si", 0.8339, 0.0008, 0.5341], ["Si", 0.6659, 0.1672, 0.5357], ["Si", 0.8337, 0.5003, 0.5355], ["Si", 0.0005, 0.8336, 0.5337], ["Si", 0.0005, 0.3333, 0.5357], ["C", 0.1667, 0.5, 0.521], ["C", 0.3333, 0.8333, 0.521], ["C", 0.1667, 1.0, 0.521], ["C", 0.3333, 0.3333, 0.521], ["C", 0.5, 0.6667, 0.521], ["C", 0.5, 0.1667, 0.521], ["C", 0.6667, 0.5, 0.521], ["C", 0.8333, 0.8333, 0.521], ["C", 0.6667, 1.0, 0.521], ["C", 0.8333, 0.3333, 0.521], ["C", 0.0, 0.6667, 0.521], ["C", 0.0, 0.1667, 0.521], ["Si", 0.1667, 0.5, 0.4803], ["Si", 0.3333, 0.8333, 0.4803], ["Si", 0.1667, 1.0, 0.4803], ["Si", 0.3333, 0.3333, 0.4803], ["Si", 0.5, 0.6667, 0.4803], ["Si", 0.5, 0.1667, 0.4803], ["Si", 0.6667, 0.5, 0.4803], ["Si", 0.8333, 0.8333, 0.4803], ["Si", 0.6667, 1.0, 0.4803], ["Si", 0.8333, 0.3333, 0.4803], ["Si", 0.0, 0.6667, 0.4803], ["Si", 0.0, 0.1667, 0.4803], ["C", 0.1667, 0.6667, 0.4668], ["C", 0.3333, 0.0, 0.4668], ["C", 0.1667, 0.1667, 0.4668], ["C", 0.3333, 0.5, 0.4668], ["C", 0.5, 0.8333, 0.4668], ["C", 0.5, 0.3333, 0.4668], ["C", 0.6667, 0.6667, 0.4668], ["C", 0.8333, 0.0, 0.4668], ["C", 0.6667, 0.1667, 0.4668], ["C", 0.8333, 0.5, 0.4668], ["C", 0.0, 0.8333, 0.4668], ["C", 0.0, 0.3333, 0.4668], ["Si", 0.1667, 0.6667, 0.4262], ["Si", 0.3333, 0.0, 0.4262], ["Si", 0.1667, 0.1667, 0.4262], ["Si", 0.3333, 0.5, 0.4262], ["Si", 0.5, 0.8333, 0.4262], ["Si", 0.5, 0.3333, 0.4262], ["Si", 0.6667, 0.6667, 0.4262], ["Si", 0.8333, 0.0, 0.4262], ["Si", 0.6667, 0.1667, 0.4262], ["Si", 0.8333, 0.5, 0.4262], ["Si", 0.0, 0.8333, 0.4262], ["Si", 0.0, 0.3333, 0.4262], ["C", 1.0, 0.5, 0.4128], ["C", 0.1667, 0.8333, 0.4128], ["C", 0.0, 0.0, 0.4128], ["C", 0.1667, 0.3333, 0.4128], ["C", 0.3333, 0.6667, 0.4128], ["C", 0.3333, 0.1667, 0.4128], ["C", 0.5, 0.5, 0.4128], ["C", 0.6667, 0.8333, 0.4128], ["C", 0.5, 1.0, 0.4128], ["C", 0.6667, 0.3333, 0.4128], ["C", 0.8333, 0.6667, 0.4128], ["C", 0.8333, 0.1667, 0.4128], ["Si", 1.0, 0.5, 0.3722], ["Si", 0.1667, 0.8333, 0.3722], ["Si", 0.0, 0.0, 0.3722], ["Si", 0.1667, 0.3333, 0.3722], ["Si", 0.3333, 0.6667, 0.3722], ["Si", 0.3333, 0.1667, 0.3722], ["Si", 0.5, 0.5, 0.3722], ["Si", 0.6667, 0.8333, 0.3722], ["Si", 0.5, 1.0, 0.3722], ["Si", 0.6667, 0.3333, 0.3722], ["Si", 0.8333, 0.6667, 0.3722], ["Si", 0.8333, 0.1667, 0.3722], ["C", 0.1667, 0.6667, 0.3586], ["C", 0.3333, 0.0, 0.3586], ["C", 0.1667, 0.1667, 0.3586], ["C", 0.3333, 0.5, 0.3586], ["C", 0.5, 0.8333, 0.3586], ["C", 0.5, 0.3333, 0.3586], ["C", 0.6667, 0.6667, 0.3586], ["C", 0.8333, 0.0, 0.3586], ["C", 0.6667, 0.1667, 0.3586], ["C", 0.8333, 0.5, 0.3586], ["C", 0.0, 0.8333, 0.3586], ["C", 0.0, 0.3333, 0.3586], ["H", 0.1667, 0.6667, 0.3357], ["H", 0.3333, 0.0, 0.3357], ["H", 0.1667, 0.1667, 0.3357], ["H", 0.3333, 0.5, 0.3357], ["H", 0.5, 0.8333, 0.3357], ["H", 0.5, 0.3333, 0.3357], ["H", 0.6667, 0.6667, 0.3357], ["H", 0.8333, 0.0, 0.3357], ["H", 0.6667, 0.1667, 0.3357], ["H", 0.8333, 0.5, 0.3357], ["H", 0.0, 0.8333, 0.3357], ["H", 0.0, 0.3333, 0.3357], ["Si", 0.0008, 0.5003, 0.9999], ["Si", 0.1687, 0.8339, 0.0007], ["Si", 0.0006, 0.0011, 1.0], ["Si", 0.1673, 0.3277, 0.9978], ["Si", 0.3334, 0.6659, 0.0008], ["Si", 0.3374, 0.1687, 0.9998], ["Si", 0.5014, 0.5009, 0.0008], ["Si", 0.6639, 0.83, 0.0022], ["Si", 0.5066, 0.9966, 0.9976], ["Si", 0.6646, 0.3336, 0.9989], ["Si", 0.8338, 0.6713, 0.999], ["Si", 0.8325, 0.1612, 0.9994], ["C", 0.1658, 0.6655, 0.0146], ["C", 0.3379, 0.0006, 0.012], ["C", 0.1682, 0.1649, 0.0134], ["C", 0.3312, 0.4967, 0.0127], ["C", 0.4975, 0.8306, 0.0148], ["C", 0.5006, 0.3334, 0.0144], ["C", 0.6666, 0.665, 0.0144], ["C", 0.833, 0.9973, 0.0144], ["C", 0.6678, 0.1672, 0.0124], ["C", 0.8327, 0.5005, 0.0121], ["C", 0.0013, 0.8346, 0.0133], ["C", 0.0002, 0.3306, 0.0118], ["Si", 0.1668, 0.6667, 0.0543], ["Si", 0.3352, 0.0007, 0.0533], ["Si", 0.1674, 0.1668, 0.0537], ["Si", 0.3327, 0.4992, 0.0536], ["Si", 0.4995, 0.8334, 0.0544], ["Si", 0.5004, 0.3335, 0.0541], ["Si", 0.667, 0.6665, 0.0543], ["Si", 0.8337, 0.9999, 0.0542], ["Si", 0.6669, 0.167, 0.0532], ["Si", 0.8332, 0.5003, 0.0533], ["Si", 0.0003, 0.8339, 0.0538], ["Si", 0.0003, 0.3329, 0.0532], ["C", 0.1667, 0.5, 0.0675], ["C", 0.3333, 0.8333, 0.0675], ["C", 0.1667, 1.0, 0.0675], ["C", 0.3333, 0.3333, 0.0675], ["C", 0.5, 0.6667, 0.0675], ["C", 0.5, 0.1667, 0.0675], ["C", 0.6667, 0.5, 0.0675], ["C", 0.8333, 0.8333, 0.0675], ["C", 0.6667, 1.0, 0.0675], ["C", 0.8333, 0.3333, 0.0675], ["C", 0.0, 0.6667, 0.0675], ["C", 0.0, 0.1667, 0.0675], ["Si", 0.1667, 0.5, 0.1081], ["Si", 0.3333, 0.8333, 0.1081], ["Si", 0.1667, 1.0, 0.1081], ["Si", 0.3333, 0.3333, 0.1081], ["Si", 0.5, 0.6667, 0.1081], ["Si", 0.5, 0.1667, 0.1081], ["Si", 0.6667, 0.5, 0.1081], ["Si", 0.8333, 0.8333, 0.1081], ["Si", 0.6667, 1.0, 0.1081], ["Si", 0.8333, 0.3333, 0.1081], ["Si", 0.0, 0.6667, 0.1081], ["Si", 0.0, 0.1667, 0.1081], ["C", 0.1667, 0.6667, 0.1217], ["C", 0.3333, 0.0, 0.1217], ["C", 0.1667, 0.1667, 0.1217], ["C", 0.3333, 0.5, 0.1217], ["C", 0.5, 0.8333, 0.1217], ["C", 0.5, 0.3333, 0.1217], ["C", 0.6667, 0.6667, 0.1217], ["C", 0.8333, 0.0, 0.1217], ["C", 0.6667, 0.1667, 0.1217], ["C", 0.8333, 0.5, 0.1217], ["C", 0.0, 0.8333, 0.1217], ["C", 0.0, 0.3333, 0.1217], ["Si", 0.1667, 0.6667, 0.1622], ["Si", 0.3333, 0.0, 0.1622], ["Si", 0.1667, 0.1667, 0.1622], ["Si", 0.3333, 0.5, 0.1622], ["Si", 0.5, 0.8333, 0.1622], ["Si", 0.5, 0.3333, 0.1622], ["Si", 0.6667, 0.6667, 0.1622], ["Si", 0.8333, 0.0, 0.1622], ["Si", 0.6667, 0.1667, 0.1622], ["Si", 0.8333, 0.5, 0.1622], ["Si", 0.0, 0.8333, 0.1622], ["Si", 0.0, 0.3333, 0.1622], ["C", 1.0, 0.5, 0.1756], ["C", 0.1667, 0.8333, 0.1756], ["C", 0.0, 0.0, 0.1756], ["C", 0.1667, 0.3333, 0.1756], ["C", 0.3333, 0.6667, 0.1756], ["C", 0.3333, 0.1667, 0.1756], ["C", 0.5, 0.5, 0.1756], ["C", 0.6667, 0.8333, 0.1756], ["C", 0.5, 1.0, 0.1756], ["C", 0.6667, 0.3333, 0.1756], ["C", 0.8333, 0.6667, 0.1756], ["C", 0.8333, 0.1667, 0.1756], ["Si", 1.0, 0.5, 0.2163], ["Si", 0.1667, 0.8333, 0.2163], ["Si", 0.0, 0.0, 0.2163], ["Si", 0.1667, 0.3333, 0.2163], ["Si", 0.3333, 0.6667, 0.2163], ["Si", 0.3333, 0.1667, 0.2163], ["Si", 0.5, 0.5, 0.2163], ["Si", 0.6667, 0.8333, 0.2163], ["Si", 0.5, 1.0, 0.2163], ["Si", 0.6667, 0.3333, 0.2163], ["Si", 0.8333, 0.6667, 0.2163], ["Si", 0.8333, 0.1667, 0.2163], ["C", 0.1667, 0.6667, 0.2298], ["C", 0.3333, 0.0, 0.2298], ["C", 0.1667, 0.1667, 0.2298], ["C", 0.3333, 0.5, 0.2298], ["C", 0.5, 0.8333, 0.2298], ["C", 0.5, 0.3333, 0.2298], ["C", 0.6667, 0.6667, 0.2298], ["C", 0.8333, 0.0, 0.2298], ["C", 0.6667, 0.1667, 0.2298], ["C", 0.8333, 0.5, 0.2298], ["C", 0.0, 0.8333, 0.2298], ["C", 0.0, 0.3333, 0.2298], ["H", 0.1667, 0.6667, 0.2528], ["H", 0.3333, 0.0, 0.2528], ["H", 0.1667, 0.1667, 0.2528], ["H", 0.3333, 0.5, 0.2528], ["H", 0.5, 0.8333, 0.2528], ["H", 0.5, 0.3333, 0.2528], ["H", 0.6667, 0.6667, 0.2528], ["H", 0.8333, 0.0, 0.2528], ["H", 0.6667, 0.1667, 0.2528], ["H", 0.8333, 0.5, 0.2528], ["H", 0.0, 0.8333, 0.2528], ["H", 0.0, 0.3333, 0.2528], ["O", 0.9846, 0.0502, 0.8349], ["O", 0.3205, 0.9558, 0.6693], ["O", 0.6787, 0.3222, 0.7401], ["Ge", 0.2719, 0.1393, 0.7917], ["B", 0.4797, 0.4654, 0.894], ["Ge", 0.4975, 0.346, 0.9491], ["O", 0.7779, 0.947, 0.7571], ["O", 0.409, 0.1162, 0.7093], ["Ge", 0.6514, 0.7811, 0.7368], ["O", 0.0109, 0.5081, 0.6254], ["O", 0.2841, 0.3516, 0.7209], ["O", 0.9539, 0.8364, 0.8556], ["B", 0.4029, 0.4708, 0.7167], ["B", 0.8052, 0.3747, 0.7248], ["O", 0.0315, 0.444, 0.7866], ["O", 0.3196, 0.6639, 0.9658], ["O", 0.8152, 0.3198, 0.699], ["Ge", 0.5069, 0.1668, 0.7417], ["O", 0.0312, 0.2855, 0.8208], ["O", 0.3515, 0.1873, 0.9646], ["O", 0.2409, 0.9805, 0.8089], ["O", 0.5756, 0.0569, 0.8352], ["O", 0.5232, 0.5007, 0.6216], ["O", 0.6496, 0.8209, 0.9678], ["B", 0.9467, 0.3325, 0.6913], ["O", 0.7704, 0.9848, 0.6663], ["O", 0.532, 0.4715, 0.8669], ["B", 0.4817, 0.9037, 0.7336], ["B", 0.845, 0.5109, 0.9033], ["B", 0.6323, 0.4423, 0.8549], ["O", 0.6348, 0.3537, 0.6255], ["O", 0.6163, 0.8722, 0.7961], ["O", 0.9352, 0.5635, 0.8795], ["Ge", 0.1701, 0.6696, 0.9517], ["O", 0.166, 0.3066, 0.9628], ["O", 0.8544, 0.8291, 0.8091], ["B", 0.072, 0.5352, 0.6528], ["Ge", 0.2946, 0.8226, 0.6426], ["B", 0.9557, 0.3522, 0.808], ["O", 0.8251, 0.3287, 0.8166], ["O", 0.6457, 0.3359, 0.9638], ["O", 0.8496, 0.7019, 0.6227], ["Ge", 0.9215, 0.6588, 0.8505], ["Ge", 0.837, 0.7566, 0.9301], ["B", 0.2555, 0.7972, 0.8984], ["O", 0.8557, 0.5859, 0.7842], ["O", 0.618, 0.3085, 0.8585], ["O", 0.777, 0.8781, 0.9221], ["O", 0.1673, 0.0883, 0.9171], ["O", 0.7559, 0.8391, 0.7063], ["O", 0.3475, 0.7818, 0.8165], ["O", 0.9787, 0.9658, 0.6224], ["O", 0.3437, 0.7818, 0.8788], ["Ge", 0.1202, 0.2061, 0.7057], ["Ge", 0.0752, 0.1525, 0.9393], ["O", 0.5501, 0.7678, 0.8514], ["O", 0.8433, 0.0901, 0.7989], ["Ge", 0.3953, 0.6492, 0.8714], ["O", 0.4183, 0.2116, 0.7678], ["O", 0.4732, 0.3628, 0.913], ["O", 0.6805, 0.8646, 0.6224], ["O", 0.312, 0.1475, 0.6215], ["Ge", 0.6869, 0.9728, 0.9461], ["Ge", 0.7136, 0.2268, 0.8456], ["O", 0.8133, 0.1278, 0.6245], ["B", 0.7443, 0.9672, 0.784], ["Ge", 0.2585, 0.4165, 0.8169], ["Ge", 0.84, 0.7374, 0.7771], ["B", 0.9026, 0.8328, 0.6365], ["O", 0.7423, 0.5505, 0.8392], ["O", 0.5313, 0.9851, 0.9636], ["O", 0.1564, 0.7291, 0.7708], ["O", 0.5182, 0.5855, 0.7141], ["O", 0.015, 0.8266, 0.9181], ["O", 0.2693, 0.4968, 0.8511], ["Ge", 0.8415, 0.23, 0.9065], ["Ge", 0.2044, 0.8023, 0.8058], ["O", 0.6739, 0.664, 0.7601], ["O", 0.1724, 0.8235, 0.9658], ["O", 0.8696, 0.8271, 0.6648], ["O", 0.1662, 0.6656, 0.6638], ["O", 0.1543, 0.1641, 0.6721], ["O", 0.1134, 0.1022, 0.7732], ["B", 0.7543, 0.994, 0.6376], ["O", 0.197, 0.3321, 0.6247], ["O", 0.9344, 0.4909, 0.7344], ["O", 0.0159, 0.5156, 0.9648], ["O", 0.8284, 0.1344, 0.9647], ["O", 0.515, 0.0136, 0.7532], ["O", 0.8259, 0.3841, 0.9154], ["O", 0.178, 0.675, 0.9153], ["O", 0.5035, 0.4961, 0.9658], ["B", 0.9303, 0.9026, 0.8329], ["O", 0.0298, 0.4131, 0.6696], ["O", 0.9878, 0.2527, 0.7085], ["O", 0.8326, 0.6874, 0.9648], ["O", 0.7711, 0.5801, 0.9129], ["O", 0.8378, 0.2218, 0.8687], ["B", 0.3891, 0.9931, 0.6945], ["O", 0.9981, 0.2218, 0.9152], ["Ge", 0.5284, 0.88, 0.8267], ["B", 0.5467, 0.4025, 0.6366], ["B", 0.7957, 0.8822, 0.6791], ["O", 0.0665, 0.0467, 0.7235], ["O", 0.3343, 0.6896, 0.6236], ["B", 0.9514, 0.1321, 0.818], ["O", 0.1621, 0.8335, 0.6212], ["O", 0.2982, 0.2691, 0.8177], ["O", 0.6836, 0.0677, 0.9153], ["O", 0.4387, 0.9069, 0.7062], ["O", 0.9858, 0.8554, 0.7555], ["O", 0.4652, 0.9701, 0.6242], ["O", 0.0008, 0.0076, 0.9648], ["B", 0.0501, 0.0015, 0.7512], ["B", 0.1422, 0.9487, 0.9126], ["O", 0.0612, 0.6802, 0.8278], ["Ge", 0.9914, 0.5649, 0.7683], ["Ge", 0.2789, 0.253, 0.6455], ["O", 0.4304, 0.561, 0.9001], ["O", 0.4924, 0.7864, 0.7414], ["O", 0.2487, 0.9227, 0.9005], ["O", 0.4566, 0.3468, 0.6603]]}, "definitions": "The barrier for holes is the channel's valence edge less the insulator's, and that for electrons is the insulator's conduction edge less the channel's. By our own rule, the glass's valence edge passes over one filled level for every 20 anions, which in oxides usually puts it 0.2 to 0.7 eV under the highest, and with nitrogen can put it further. Its conduction edge passes over up to as many empty levels that are spread over fewer than ten atoms.", "run_times": ["r²SCAN and HSE06 on the channel's crystal (8 atoms): 8 s on 16 vCPUs (Intel Xeon).", "melt, quench and vibrations of the glass with PET-MAD, 6 runs (121 atoms): 1,031 to 1,606 s each on 4 vCPUs (Intel Xeon).", "r²SCAN relaxation of the glass in the DFT code, 6 runs (121 atoms): 335 to 755 s each on 16 vCPUs (AMD EPYC, Intel Xeon).", "levels of the glass in the DFT code, once with HSE06 and twice with dielectric-dependent PBE0, 6 runs (121 atoms): 396 to 539 s each on 16 vCPUs (AMD EPYC, Intel Xeon).", "melt and quench of the insulator on the channel with PET-MAD, 10 runs (290 atoms): 1,185 to 2,046 s each on 16 vCPUs (AMD EPYC).", "r²SCAN relaxation of the stack in the DFT code, 10 runs (386 atoms): 217 to 989 s each on 16 vCPUs (AMD EPYC, Intel Xeon)."]}